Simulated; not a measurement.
{"formula": "PdCu4Ga", "space_group": "P-3m1", "property": "optical response and colour of a metal", "method": {"name": "r²SCAN", "program": "dft", "known_error": "In our tests on 21 metals, its reflectance near 633 nm missed the measured one by 4 percentage points in the median, but by 19 to 28 in copper, TiN and AuAl₂, and in an earlier test by 38 in VN."}, "notes": ["The spectrum is that of independent particles, without local fields or spin–orbit coupling. The free electrons' damping isn't calculated, but taken as 0.1 eV. The transitions between bands are smeared by 0.1 eV, and their lifetimes, which would smooth peaks and dips, are left out.", "A reflectance is a flat surface's at normal incidence, and the colour is that of its mirror reflection in daylight. They and ε are means over polarisations. The film is free-standing and has that mean ε, and the sunlight is AM1.5G. The sphere is far smaller than the wavelength, and a value for a range is a mean over photon energy.", "r²SCAN puts the filled d bands of Cu too high, so any transitions from them begin too low, in a true metal by some tenths of an eV.", "The lowest plasmon is taken as the first energy at which ε₁ rises through zero with an ε₂ under 2, or under 5 if that zero is sharp. The strongest peak of energy loss can lie far higher. Over 8 eV ε₁ often grazes zero, so the plasmon can be many eV wide, and another zero could have counted. Its energy hasn't been tested against measurement."], "structure": {"cell": {"a": 4.147, "c": 5.055}, "sites": [["Pd", "1a", 0, 0, 0], ["Cu", "2d", "1/3", "2/3", 0.1909], ["Cu", "2d", "1/3", "2/3", 0.687], ["Ga", "1b", 0, 0, 0.5]], "relaxed_in": "r²SCAN", "starting_structure": "a calculated one from the Alexandria database"}, "values": {"unscreened_plasma_energy_of_free_electrons_eV": 7.58, "polarisation_of_plasmon_and_onset": "none, as they are those of the mean ε", "lowest_plasmon_eV": 13.96, "interband_onset_eV": null, "reflectance_percent": {"450 nm": 50, "550 nm": 64, "633 nm": 72, "650 nm": 74}, "permittivity_at_633_nm": {"ε1": -11, "ε2": 8.2}, "interband_ε2": {"0.5 eV": 69, "0.75 eV": 32, "1 eV": 21, "1.25 eV": 13, "1.5 eV": 7.1, "2 eV": 7.6, "3 eV": 6.8, "5 eV": 7.1}, "plasmonic_quality_−ε1/ε2_at_633_nm": 1.3, "colour_CIELAB": {"L*": 84, "a*": 1, "b*": 13, "C*": 13}, "sunlight_absorbed_by_an_opaque_piece_percent": 24, "daylight_through_a_10_nm_film_percent": 41, "width_of_hyperbolic_range_eV": 0.0, "absorption_of_a_small_sphere_in_water_um2_per_um3": {"400 to 700 nm": 30, "700 to 1350 nm": 2.3}, "mean_interband_ε2_from_800_to_2500_nm": 24}, "ground_state": {"method": "r²SCAN", "program": "dft", "energy_above_hull_meV_per_atom": 83, "magnetic_order": "none"}, "notes_on_the_results": {"notes": ["The mean ε₁ first rises through zero at 3.87 eV, but with an ε₂ of 6.8 that is too damped to count as a plasmon. The lowest zero that is sharp, or has little loss, is the plasmon at 13.96 eV.", "Up to 8 eV, the mean ε₂ of the transitions between bands has a local peak of 8.0 at 2.2 eV. It is already over 1 at 0.3 eV, the lowest energy that is looked at, so no onset is given. A clear window, in which it stays under 1 just above the plasmon, is looked for only where the plasmon lies under 5 eV.", "The absorption of a small sphere of it in water has no strong, clear peak between 0.5 and 5 eV, but rises to 62 μm² per μm³ by 5 eV. The sphere's plasmon needs ε₁ near −3.5 and a small ε₂.", "From 4.46 eV to 5.03 eV, ε₁ is negative for one polarisation and positive for another, and that is the widest of several such stretches. But to count as hyperbolic it has to be larger in size than ε₂ in both, and no such range is 0.05 eV wide. Within that stretch it comes nearest at 4.58 eV, where ε is 0.43 + 6.2i across c and −0.46 + 6.4i along c."]}, "run_times": {"this_property": ["r²SCAN single point with independent-particle optics (6 atoms, 972 k-points, 86 bands, k·p interpolation between the k-points): 66 s on 4 vCPUs (Intel Xeon)."]}}